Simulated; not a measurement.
{"formula": "V6PdAl", "space_group": "Pm-3", "property": "electric field gradients and quadrupole couplings", "method": {"name": "r²SCAN", "program": "our DFT code", "known_error": "In our tests on 74 crystals, none a known magnet or with a U, 83 quadrupole couplings lay typically 10% from the measured ones, but small ones can be far off, and in four salts with nearly degenerate d orbitals Fe's Mössbauer splittings were mostly 1.6 to 3 times too large."}, "notes": ["The gradients are for atoms at rest. Vzz is the tensor's principal value of largest size. A coupling is the size of eQVzz/h, for the isotope's tabulated quadrupole moment Q (Stone, IAEA, INDC(NDS)-0833, 2021).", "The gradient at Pd is what is left of large parts that cancel. In our repeats of gradients over 0.3 × 10²¹ V/m² that passed our other checks, our DFT code's and VASP's sizes differed by over a quarter at 3 of 36 sites of Pd and 12 of 55 of Pt.", "The gradients are those of the magnetic state, whose order, uneven filling of the orbitals or slight distortion can give a site a gradient or an asymmetry that the structure's symmetry forbids. Where it makes a site's atoms differ, the largest is given. An NQR line leaves out the hyperfine field of that order, which would split it."], "caution": "Some of these results are doubtful; see the notes after them.", "structure": {"cell": {"a": 4.798}, "sites": [["V", "6f", 0.2496, 0, 0.5], ["Pd", "1a", 0, 0, 0], ["Al", "1b", 0.5, 0.5, 0.5]], "relaxed_in": "r²SCAN", "starting_structure": "a calculated one from the Open Quantum Materials Database"}, "values": {"sites": {"V": {"Vzz_1e21_V_per_m2": -1.39, "asymmetry": 0.91, "Vzz_axis": "at 89° to its shortest bond (to V)", "isotope": "51V", "quadrupole_coupling_size_MHz": 1.75, "highest_NQR_line_MHz": 0.342}, "Pd": {"Vzz_1e21_V_per_m2": 0.57, "asymmetry": 0.0, "isotope": "105Pd", "quadrupole_coupling_size_MHz": 9.1, "highest_NQR_line_MHz": 2.73}, "Al": {"Vzz_1e21_V_per_m2": 0.12, "asymmetry": 0.0, "isotope": "27Al", "quadrupole_coupling_size_MHz": 0.427, "highest_NQR_line_MHz": 0.128}}}, "ground_state": {"method": "r²SCAN", "program": "our DFT code", "energy_above_hull_meV_per_atom": 64, "magnetic_order": "antiferromagnetic"}, "notes_on_the_results": {"notes": ["By Löwdin's projections, V's d orbitals hold 3.99 electrons, and dxy + dx²−y² − (dxz + dyz)/2 − dz² is +0.18, with z along the axis of Vzz. These counts move charge from anions to cations, so they compare only between sites with like neighbours, and to about 0.03 electron. A positive imbalance makes Vzz more positive, but uneven p orbitals, which aren't counted, often outweigh it.", "At Pd and Al, a coarser mesh of k-points may change the gradient by up to a quarter, or by 0.04 × 10²¹ V/m² where it is small.", "Where the asymmetry is near 1, Vzz's sign and axis say little.", "The remaining notes are on the crystal's structure and ground state.", "DFT often gives a metal weak moments that the real one lacks, so this one's may not be real.", "In its magnetic order, a distortion strains the crystal by up to 0.5% and shifts atoms by up to 0.01 Å, which is averaged out in the structure that is given."]}, "run_times": {"this_property": ["Our DFT code, r²SCAN single point with electric field gradients, 2 runs (8 atoms, spin-polarised): 2.2 min (2,000 k-points) and 3.3 min (3,456 k-points) on 16 vCPUs (AMD EPYC).", "Our DFT code, r²SCAN single point (8 atoms, 864 k-points, spin-polarised): 62 s on 16 vCPUs (AMD EPYC).", "Together these used 1.7 vCPU-hours."]}}